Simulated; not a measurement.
{"formula": "Ba3Au2Al2", "space_group": "Immm", "property": "plasma frequency and Fermi velocity", "method": {"name": "r²SCAN", "program": "The DFT code and BoltzTraP2 26.3.1", "known_error": "In our tests on 28 metals, its plasma frequencies missed the measured ones by 13% in the median and were mostly too high, most of all in the magnets Fe and FeSn, at 1.7 and 2.6 times the measured."}, "notes": ["BoltzTraP2 interpolated the bands from 420 irreducible k-points. The sums over the Fermi surface are at 300 K, without spin–orbit coupling. The plasma frequency is Drude's, unscreened. All electrons are taken to have one mean free path λ, which isn't calculated. Correlations that make electrons heavier are left out."], "values": {"plasma_frequency_eV": 2.96, "rms_fermi_velocity_1e5_m_per_s": 4.24, "resistivity_times_mean_free_path_1e-16_ohm_m2": 25.4, "lowest_plasma_frequency_eV": 2.01, "highest_plasma_frequency_eV": 4.01, "resistivity_times_mean_free_path_along_best_axis_1e-16_ohm_m2": 15.4, "resistivity_times_mean_free_path_along_worst_axis_1e-16_ohm_m2": 46.1}, "structure": {"cell": {"a": 4.67, "b": 5.218, "c": 18.667}, "sites": [["Ba", "2a", 0, 0, 0], ["Ba", "4j", 0.5, 0, 0.1893], ["Au", "4j", 0.5, 0, 0.3696], ["Al", "4i", 0, 0, 0.4293]], "relaxed_in": "r²SCAN", "starting_structure": "a calculated one from the Alexandria database"}, "ground_state": {"method": "r²SCAN", "program": "dft", "energy_above_hull_meV_per_atom": 80, "magnetic_order": "none"}, "notes_on_the_results": {"notes": ["The plasma frequency is 4.01 eV along a, 2.48 along b and 2.01 along c, with a root mean square of 2.96. On their own k-mesh, these sums have 0.61 states per eV and atom at the Fermi level.", "The resistivity times λ is 15.4 × 10⁻¹⁶ Ω m² along a, 31.7 along b and 46.1 along c, with a harmonic mean of 25.4."]}, "run_times": {"this_property": ["r²SCAN single point with band energies (7 atoms, 240 k-points, bands at 65 k-points): 24 s on 4 vCPUs (AMD EPYC).", "r²SCAN single point with band energies, 4 runs (7 atoms, 240 k-points): from 8 s (bands at 192 k-points) to 15 s (bands at 320 k-points) on 16 vCPUs (AMD EPYC), summing to 46 s.", "BoltzTraP2, band interpolation and Boltzmann transport, 3 runs (7 atoms, 6 bands): from 4 s (65 irreducible k-points) to 6 s (420 irreducible k-points) on 4 vCPUs, summing to 14 s.", "Together these used 15 vCPU-minutes."]}}